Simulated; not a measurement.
{"formula": "ThOS", "space_group": "P4/nmm", "property": "relaxed structure and ground state", "method": {"name": "revPBE", "program": "dft", "in_general": "The crystal is relaxed with density functional theory in a plane-wave PAW code, using revPBE, a GGA functional, with spin. DFT starts from a learned potential's guess (PET-MAD or PET-OMat) where that lies near the starting structure, and from the starting structure too where the guess goes far. A few collinear magnetic orders are tried wherever a moment survives, and the relaxation keeps the starting symmetry unless such an order lowers it. All this is at 0 K, for perfectly ordered crystals, without zero-point energy, spin–orbit coupling, a Hubbard U or long-range dispersion forces."}, "notes": ["Thorium has no stable isotope, so this crystal is radioactive."], "structure": {"origin_choice": 2, "cell": {"a": 3.995, "c": 6.827}, "sites": [["Th", "2c", 0.25, 0.25, 0.1996], ["O", "2a", 0.75, 0.25, 0], ["S", "2c", 0.25, 0.25, 0.6381]], "relaxed_in": "revPBE", "starting_structure": "a measured one from the Crystallography Open Database", "before_relaxation": {"space_group": "P4/nmm", "origin_choice": 2, "cell": {"a": 3.958, "c": 6.747}, "sites": [["Th", "2c", 0.25, 0.25, 0.2008], ["O", "2a", 0.75, 0.25, 0], ["S", "2c", 0.25, 0.25, 0.6383]]}}, "values": {"volume_Å3_per_atom": 18.16, "density_g_per_cm3": 8.54, "formation_energy_eV_per_atom": -2.891, "band_gap_eV": 1.21, "least_direct_gap_eV": 1.21, "magnetic_order": "none"}, "measured": ["Measured at 100 K: a = 3.958 Å and c = 6.747 Å (Koscielski et al., Inorganic Chemistry, 2012; COD 4329799). The relaxed volume is 3.1% larger. In the measured cell, the relaxed fractional coordinates put every atom within 0.01 Å of its measured place."], "notes_on_the_results": {"notes": ["Relaxed ThOS: space group P4/nmm, 6 atoms in the primitive cell, 18.16 Å³ per atom, 8.54 g/cm³", "Neighbours: Th has 4 O at 2.42 Å and 5 S (1 at 2.99 and 4 at 3.03 Å) [1 more S at 3.83 Å]. O has 4 Th at 2.42 Å. S has 5 Th (1 at 2.99 and 4 at 3.03 Å). The shortest Th–Th distance is 3.92 Å.", "Formation energy: −2.891 eV per atom, from fcc Th (space group Fm-3m), O₂ molecules and orthorhombic S₈ (space group Fddd).", "Magnetism: no moments survive from a start with parallel spins.", "Band gap (revPBE): 1.21 eV, direct, at Γ."]}, "run_times": {"this_calculation": ["revPBE single point, 2 runs (6 atoms): 6 s (384 k-points) and 15 s (96 k-points, spin-polarised) on 4 vCPUs.", "revPBE relaxation (6 atoms, 96 k-points, 6 steps): 8 s on 4 vCPUs (AMD EPYC).", "revPBE single point with band energies, 2 runs (6 atoms, 96 k-points): 4 s (bands at 3 k-points) and 6 s (bands at 78 k-points) on 4 vCPUs (AMD EPYC).", "Together these used 2.6 vCPU-minutes."]}}